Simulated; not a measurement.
{"material": "amorphous In₃₁Sn₂₇Zn₂₅W₁₇ oxide", "family": "amorphous oxide semiconductors", "design": {"base": "In", "second": "Zn", "second_percent": 25, "third": "Sn", "third_percent": 27, "fourth": "W", "fourth_percent": 17}, "nominal_atomic_percent": {"In": 11.21, "O": 63.83, "Sn": 9.76, "W": 6.15, "Zn": 9.04}, "method": "One cell of this glass, which learned potentials quenched from the melt and DFT then relaxed. One cell's values scatter about the glass's. Springs kept the hot anions from pairing. So fast a quench leaves more disorder than a real glass has, and the composition may really crystallise or unmix. VASP then calculated the cells in r²SCAN+rVV10 at one k-point, without spin. A cell counts as relaxed if no force is over 0.15 eV/Å. A learned potential proposes how the ions follow a strain or a field, and directions in which it slides are pinned. That can leave one cell's modulus a fifth too high. The moduli are Voigt's averages, an upper bound. Neighbours are counted within 1.32 times the cation's usual distance to its three nearest anions, and their means are over the cations. The mean bond length averages each kind of bond's median. The formation energy is from the elements' crystals and molecules, whose runs had their own cutoff and k-meshes, with no correction. The electrons' responses are plain r²SCAN's. ε∞ is from our DFT code, by perturbation theory on a 3×3×3 mesh, with the cells as VASP had relaxed them. The ions' part of κ is VASP's, with Born charges from a finite field at one k-point. The spectrum is VASP's, of independent electrons on a 3×3×3 mesh, with the empty bands raised by HSE06's shift. Tauc's line is fitted where α is 30,000 to 200,000 per cm, and no gap is given where it ends well below the cells' lowest transitions. The index is at 633 nm, from our DFT code's ε∞, with that spectrum's dispersion.", "check_against_measurements": {"summary": "Against measurements on dense films and bulk glasses of oxides and oxynitrides, this method's mean error, and its root-mean-square error in a change, were: density 1% low and 5% (45 cases); Young's modulus 18% low and 21% (29 cases); index 1% high and 3% (34 cases); dielectric constant κ 3% low and 37% (76 cases); Tauc gap 13% low and 23% (31 cases, and 1 with no value). Over amorphous materials of all sorts, they were 1% high and 2% for 50 bond lengths, and 1% high and 13% for 53 coordination numbers. No formation energy or thermal conductivity was compared. Those cases had ε∞ from VASP's finite field at one k-point, so the index and κ with our DFT code's ε∞ haven't been compared with measurements.", "properties": {"density": {"bar": "met", "least_change_taken_as_resolved": "12%"}, "Young's modulus": {"bar": "missed, with an error in a change of 21% (23% among films), against a bar of 11% and 64% for predicting no change", "least_change_taken_as_resolved": "26%"}, "refractive index": {"bar": "missed, with an error in a change of 4.1% among films, against a bar of 3.5% and 19% for predicting no change", "least_change_taken_as_resolved": "7%"}, "dielectric constant κ": {"bar": "missed, with an error in a change of 37% (45% among films), against a bar of 15% and 90% for predicting no change", "least_change_taken_as_resolved": "57%"}, "mean bond length": {"bar": "missed, with an error in a change of 2.7% among films, against a bar of 2% and 22% for predicting no change", "least_change_taken_as_resolved": "4%"}, "mean coordination number": {"bar": "missed, with an error in a change of 13% (15% among films), against a bar of 10% and 69% for predicting no change", "least_change_taken_as_resolved": "17%"}}}, "atoms_in_the_cell": {"In": 12, "O": 63, "Sn": 9, "W": 6, "Zn": 9}, "density_g_per_cm3": 6.793, "youngs_modulus_gpa": 111.818, "mean_coordination": 5.556, "mean_bond_length_angstrom": 2.058, "formation_energy_ev_per_atom": -1.869, "static_dielectric_constant": 16.266, "refractive_index": 2.131, "tauc_gap_ev": 3.366, "bulk_modulus_gpa": 108.378, "shear_modulus_gpa": 42.099, "electronic_dielectric_constant": 4.33, "hse06_gap_between_levels_at_gamma_ev": 2.932, "failures": [], "structure_from_the_learned_potential": {"cubic_cell_side_angstrom": 10.834, "positions_angstrom": {"In": [[9.814, 7.997, 2.628], [10.829, 3.992, 6.573], [7.148, 9.905, 1.915], [9.824, 4.756, 3.468], [1.681, 10.679, 6.428], [7.537, 7.094, 8.198], [3.336, 0.93, 9.586], [5.531, 3.746, 9.271], [9.249, 2.162, 1.274], [2.061, 8.987, 9.544], [4.197, 8.387, 4.068], [5.031, 10.087, 6.996]], "O": [[2.041, 3.504, 7.406], [5.613, 7.996, 8.068], [5.615, 5.321, 1.897], [10.606, 0.385, 0.278], [1.819, 2.355, 9.916], [4.973, 1.443, 5.317], [8.396, 3.96, 2.116], [6.922, 5.157, 8.032], [1.432, 10.812, 8.533], [0.037, 8.449, 10.219], [9.453, 0.052, 8.786], [7.871, 7.412, 6.08], [3.131, 9.114, 6.523], [3.445, 3.931, 5.028], [0.765, 8.978, 2.514], [1.06, 5.912, 6.287], [5.035, 1.914, 10.123], [10.076, 7.453, 4.719], [9.024, 9.898, 6.286], [7.543, 2.557, 8.494], [6.107, 4.135, 4.829], [2.427, 7.456, 4.67], [3.771, 6.276, 6.852], [3.614, 1.108, 7.401], [5.924, 8.426, 2.701], [0.174, 6.125, 2.452], [3.05, 5.127, 2.242], [6.65, 0.121, 8.002], [8.64, 8.674, 1.078], [5.611, 9.859, 0.342], [10.207, 4.906, 8.356], [7.077, 4.116, 10.63], [8.044, 1.473, 5.521], [5.722, 9.254, 5.217], [0.178, 0.381, 4.968], [7.94, 0.493, 0.428], [9.605, 7.476, 7.954], [9.146, 4.459, 5.381], [1.234, 5.469, 10.583], [9.799, 2.874, 10.244], [5.996, 6.956, 10.808], [1.837, 1.205, 2.637], [3.958, 4.855, 10.089], [1.668, 7.274, 8.418], [4.226, 9.815, 9.028], [5.268, 6.514, 4.566], [6.617, 0.832, 3.036], [8.862, 5.992, 10.338], [8.149, 6.536, 2.896], [3.448, 7.741, 2.068], [9.767, 1.245, 3.097], [4.758, 3.552, 7.312], [10.242, 2.104, 7.488], [0.649, 8.726, 6.526], [0.66, 3.414, 4.655], [0.166, 3.197, 2.256], [2.582, 10.355, 0.244], [3.762, 7.773, 10.326], [7.465, 8.779, 9.568], [2.284, 1.551, 5.277], [3.984, 10.494, 3.119], [4.491, 2.653, 2.804], [8.328, 9.283, 3.68]], "Sn": [[9.234, 9.76, 10.403], [6.989, 7.758, 4.287], [4.656, 4.669, 3.55], [8.349, 1.029, 7.402], [10.762, 6.543, 9.505], [8.562, 4.128, 9.239], [7.5, 5.546, 1.178], [0.129, 1.438, 9.319], [4.1, 6.179, 0.782]], "W": [[4.956, 1.133, 3.583], [5.507, 8.526, 9.836], [2.292, 7.163, 6.546], [0.653, 1.79, 3.8], [9.738, 8.268, 6.252], [3.351, 2.747, 6.416]], "Zn": [[2.234, 4.185, 9.515], [8.94, 0.104, 4.473], [7.681, 3.267, 5.149], [5.561, 5.266, 6.378], [1.104, 10.534, 1.524], [6.599, 0.876, 9.868], [1.231, 4.622, 1.523], [3.886, 9.485, 1.341], [1.699, 7.277, 2.852]]}}, "structure_relaxed_by_dft": {"cubic_cell_side_angstrom": 10.795, "positions_angstrom": {"In": [[9.785, 7.971, 2.615], [10.779, 3.962, 6.559], [7.112, 9.868, 1.91], [9.803, 4.762, 3.495], [1.657, 10.633, 6.393], [7.502, 7.07, 8.163], [3.319, 0.939, 9.556], [5.522, 3.751, 9.24], [9.191, 2.157, 1.295], [2.046, 8.954, 9.527], [4.153, 8.381, 4.075], [5.017, 10.057, 6.955]], "O": [[2.027, 3.499, 7.398], [5.589, 7.965, 8.009], [5.594, 5.309, 1.884], [10.574, 0.371, 0.289], [1.81, 2.356, 9.898], [4.948, 1.466, 5.298], [8.353, 3.935, 2.171], [6.905, 5.129, 8.013], [1.427, 10.765, 8.503], [0.039, 8.412, 10.214], [9.421, 0.042, 8.76], [7.848, 7.357, 6.052], [3.13, 9.081, 6.444], [3.399, 3.93, 4.991], [0.777, 8.95, 2.555], [1.027, 5.871, 6.261], [5.018, 1.92, 10.066], [10.051, 7.394, 4.687], [8.997, 9.853, 6.283], [7.526, 2.537, 8.467], [6.066, 4.111, 4.799], [2.406, 7.386, 4.645], [3.757, 6.247, 6.832], [3.587, 1.099, 7.353], [5.883, 8.389, 2.677], [0.155, 6.096, 2.4], [3.026, 5.117, 2.226], [6.62, 0.123, 7.968], [8.594, 8.62, 1.072], [5.597, 9.85, 0.325], [10.19, 4.881, 8.348], [7.065, 4.078, 10.62], [8.014, 1.461, 5.495], [5.725, 9.233, 5.189], [0.17, 0.369, 4.938], [7.918, 0.495, 0.444], [9.572, 7.442, 7.94], [9.087, 4.465, 5.401], [1.257, 5.459, 10.55], [9.761, 2.859, 10.227], [5.971, 6.941, 10.748], [1.866, 1.212, 2.614], [3.95, 4.847, 10.042], [1.663, 7.241, 8.392], [4.209, 9.786, 8.984], [5.237, 6.497, 4.55], [6.617, 0.855, 3.02], [8.849, 5.96, 10.344], [8.114, 6.509, 2.909], [3.438, 7.716, 2.064], [9.754, 1.227, 3.089], [4.746, 3.547, 7.279], [10.217, 2.083, 7.46], [0.652, 8.67, 6.51], [0.627, 3.439, 4.624], [0.173, 3.16, 2.24], [2.584, 10.333, 0.251], [3.738, 7.752, 10.274], [7.443, 8.76, 9.517], [2.248, 1.564, 5.24], [3.978, 10.469, 3.118], [4.468, 2.665, 2.753], [8.294, 9.241, 3.662]], "Sn": [[9.204, 9.725, 10.379], [6.951, 7.727, 4.265], [4.626, 4.671, 3.53], [8.325, 1.01, 7.369], [10.725, 6.515, 9.493], [8.538, 4.109, 9.217], [7.484, 5.519, 1.195], [0.13, 1.432, 9.3], [4.083, 6.171, 0.768]], "W": [[4.947, 1.159, 3.559], [5.493, 8.515, 9.778], [2.263, 7.12, 6.518], [0.679, 1.796, 3.779], [9.696, 8.211, 6.224], [3.341, 2.75, 6.389]], "Zn": [[2.234, 4.18, 9.449], [8.912, 0.094, 4.454], [7.651, 3.251, 5.106], [5.535, 5.265, 6.346], [1.112, 10.488, 1.539], [6.591, 0.889, 9.838], [1.233, 4.568, 1.501], [3.887, 9.464, 1.347], [1.699, 7.209, 2.817]]}}, "run_times": ["r²SCAN response to a field in our DFT code, 4 runs (97 to 102 atoms): 29 to 33 s each on one H100."]}